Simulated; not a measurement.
{"formula": "AgIn(BF4)2", "space_group": "P-3", "property": "electric field gradients and quadrupole couplings", "method": {"name": "r²SCAN", "program": "dft", "known_error": "In our tests on 74 crystals, 83 quadrupole couplings of various elements lay typically 10% from the measured ones, and within 25% four times in five, though small ones can be far off."}, "notes": ["The gradients are for atoms at rest. Vzz is the tensor's principal value of largest size. A coupling is the size of eQVzz/h, for the isotope's tabulated quadrupole moment Q (Stone, IAEA, INDC(NDS)-0833, 2021). A site's number counts its element's sites in the structure's order.", "Spin–orbit coupling is left out, which can move the gradients at and beside In. In our tests it moved some heavy elements' by next to nothing, and Bi's in Bi₂Se₃ by over half.", "The remaining notes are on the crystal's structure and ground state.", "r²SCAN puts Cu's and Ag's filled d levels too high, so such a compound's gap is typically 1 to 2 eV too narrow, and can close."], "values": {"sites": {"Ag": {"Vzz_1e21_V_per_m2": -2.73, "asymmetry": 0.0}, "In": {"Vzz_1e21_V_per_m2": 1.12, "asymmetry": 0.0, "Vzz_axis": "along c", "isotope": "115In", "quadrupole_coupling_size_MHz": 20.9, "highest_NQR_line_MHz": 3.49}, "B": {"Vzz_1e21_V_per_m2": 0.097, "asymmetry": 0.0, "isotope": "11B", "quadrupole_coupling_size_MHz": 0.095, "highest_NQR_line_MHz": 0.048}, "F1": {"Vzz_1e21_V_per_m2": 13.5, "asymmetry": 0.0}, "F2": {"Vzz_1e21_V_per_m2": 14.5, "asymmetry": 0.07}}}, "structure": {"cell": {"a": 5.005, "c": 8.287}, "sites": [["Ag", "1a", 0, 0, 0], ["In", "1b", 0, 0, 0.5], ["B", "2d", "1/3", "2/3", 0.2515], ["F", "2d", "1/3", "2/3", 0.422], ["F", "6g", 0.0707, 0.3995, 0.1975]], "relaxed_in": "r²SCAN", "starting_structure": "a calculated one from the Alexandria database"}, "ground_state": {"method": "r²SCAN", "program": "dft", "energy_above_hull_meV_per_atom": 48, "magnetic_order": "none"}, "notes_on_the_results": {"notes": ["By Löwdin's projections, In's p orbital along the axis of Vzz holds 0.12 electrons, and the two across it 0.14 each on average. These counts move charge from anions to cations, so they compare only between sites with like neighbours, and to about 0.03 electron. In our tests an imbalance of under 0.2 electron followed the gradient poorly."]}, "run_times": {"this_property": ["r²SCAN single point with electric field gradients (12 atoms, 288 k-points): 14 s on 4 vCPUs (AMD EPYC).", "r²SCAN single point (12 atoms, 288 k-points): 13 s on 4 vCPUs (AMD EPYC).", "Together these used 1.8 vCPU-minutes."]}}